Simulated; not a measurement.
{"defect": "As in place of Ga (an antisite)", "passivant": "H", "place": "5.5 Å into the In₀.₅Ga₀.₅As from interface 1, the upper As-terminated (001) face of In₀.₅Ga₀.₅As under Al₂O₃", "stack": "Al₂O₃ on As-terminated In₀.₅Ga₀.₅As(001)", "series": ["H beside As on the Ga site of In₀.₅Ga₀.₅As in a stack of Al₂O₃ on As-terminated In₀.₅Ga₀.₅As(001), by its depth at interface 1, the upper As-terminated (001) face of In₀.₅Ga₀.₅As under Al₂O₃"], "model": "The clean cell has 247 atoms and is 11.8 × 11.7 Å in the plane. It repeats 20 Å of In₀.₅Ga₀.₅As and 12 Å of amorphous Al₂O₃, with no vacuum. The cell is a periodic stack of 20 Å of In₀.₅Ga₀.₅As(001), at its own r²SCAN lattice in the plane, and 12 Å of amorphous Al₂O₃, of about 3.2 g/cm³. The alloy is ordered, with In and Ga in alternate planes that are normal to the interface. The channel's two faces have 13 As–Al and 4 As–H bonds, and 4 As–As between their own atoms. The film has just enough oxygen to close every shell. The learned potentials NEP89 and PET-MAD melted the film and cooled it over about 110 ps, with restraints that kept the faces' chosen bonds, the layers and a small dipole, and kept it from crystallising. It was chosen from several such quenches for a clean gap and a weak field in the channel, in r²SCAN. r²SCAN made and undid 12 defects in it, to let it settle, and relaxed its atoms and its period. A real interface has many local structures, and this is only one model. Its faces' As was allowed to bond to the film's metal but not to O, which sets a large dipole. Seven As atoms there are threefold. In HSE06 the film's bands, and probably its defects' levels with them, lie 1.7 eV lower against the channel than on a cation-terminated (001) face, and the barrier for electrons is 1.1 eV in place of 2.8. Measured barriers are nearer the latter.", "method": "Plane-wave PAW DFT in our DFT code, with waves that fade out about a cutoff of 510 eV and end at 561, the one k-point (¼, ¼, ¼) and 0.01 eV of Gaussian smearing. The meta-GGA r²SCAN and the screened hybrid HSE06 each relaxed all the atoms, at a fixed lattice. The learned potential PET-MAD, which knows no charge, relaxed 46 starts of the bare defect and 88 with the passivant, and proposed their forms. Rough neutral single points, and then the relaxed states' orbitals, suggested which charges could be stable with the Fermi level between about -0.3 and 1.1 eV on HSE06's scale below. No charge past ±4 was tried, nor past ±2 in a cell that differs from the clean one only by an O atom or an added H. r²SCAN relaxed the likeliest forms, and any that were built by rule, with the charge +2, +1, 0, −1 or −2 when bare and +3, +2, +1, 0 or −1 with the passivant. In each charge that the bare defect or the passivated one held, it also relaxed any new form among the lowest two that another learned potential found from those forms and 32 or more distortions. For the bare and the passivated defect that search had two rounds, whose starts and forms are counted together, repeats included. The second had more and other distortions, and handed up to twice as many forms to r²SCAN. HSE06 relaxed the lowest of them, and further starts. Each charge's lowest state was then solved again with a free spin and a search for lower electronic states. A charge counts only if it stays at the defect, and its periodic images are removed by this study's own solution of Komsa and Pasquarello's model for layered dielectrics. The single points are only of the charges that HSE06 holds. So small a cell can't show a shallow level. A layer's band edges are calculated apart, in the same functional on a k-mesh, and lined up by the potential at its inner atoms. They are the bulk material's, and lack a thin layer's confinement, though a monolayer's are those of the lone sheet. A crystal's have r²SCAN's shift from spin–orbit coupling, which nothing else has, and a glass's lie in the tails of its bands. No energy has vibrations or temperature.", "known_errors": "Against 10 measured activation energies of H₂'s reaction with dangling bonds and of the H's loss, with zero-point terms, HSE06 was 0.35 eV off on average (16% of their size). That missed our marks, but beat predicting no change between like cases. The others' mean misses were: HISS 0.36 eV (17%), r²SCAN 0.39 eV (18%). At the Si and Ge of a channel, its barriers counted from H₂ in the gas were on average 0.33 eV too low (21%), and its energies to free an H atom 0.48 eV too high (18%). Some of the measured barriers count from H₂ dissolved in the oxide, which could move that first error by 0.1 eV (6%) either way. Those are all in Si, SiGe, SiC or SiO₂, and no other material's, passivant's or step's energy was checked. r²SCAN's anharmonic X–H stretches were on average 2.6% from 12 measured ones, some of them on free surfaces. That failed our check, as it did no better between like cases than predicting no change. Against 10 measured levels of dangling bonds at Si and SiC under SiO₂, HSE06 was 0.58 eV off on average (28% of the gap). That failed our check, as it did no better between like cases than predicting no change. On Si its +1/0 levels were on average 0.31 eV too low (28%), and its 0/−1 levels 0.13 eV too high (12%). On SiC those of a C adatom over a second-layer C, which may not be the measured centre, were 2.01 eV too high (62%). Against 46 measured levels of main-group defects in bulk crystals, placed in the middle of such stacks' channels, HSE06 gave a value for 43, and was 0.13 eV off on average (7% of the gap). That missed our marks, but beat predicting no change between like cases. Against 24 measured levels of transition metals placed likewise, HSE06 was 0.18 eV off on average (13% of the gap). That passed our check. Against 9 measured levels in insulators, which are less surely assigned, HSE06 gave a value for 7, and was 0.54 eV off on average (8% of the insulator's calculated gap), mostly too low. That missed our marks, but beat predicting no change between like cases. Against 36 measured valence offsets at insulators, HSE06 was 0.73 eV off on average (36% of their size), mostly too low. That missed our marks, but beat predicting no change between like cases. HSE06's isotropic hyperfine couplings were a median of 22% from 9 measured ones. That missed our marks, but beat predicting no change between like cases. This stack's HSE06 barrier for holes from In₀.₅Ga₀.₅As into amorphous Al₂O₃, as a mean over its interfaces, is 1.17 eV (44%) over one laboratory's measurement. This stack's HSE06 barrier for electrons from the valence edge of In₀.₅Ga₀.₅As into amorphous Al₂O₃, as a mean over its interfaces, is 1.76 eV (52%) under the median of 2 laboratories' measurements. A 4×4 k-mesh moved r²SCAN's formation energies of seven defects by up to 0.03 eV (about 1%) in a stack on Si that is 12 Å wide, and a Si vacancy's by 0.18 eV (about 5%) in one of 11 Å. The search for forms had one round unless the method says two, and it can miss a lower one, above all in a glass. After one round, a harder search put some charge over 0.1 eV lower in r²SCAN in 18 of 70 random defects, by 0.55 eV on average (19% of those formation energies) and up to 1.3. After two, a third round did so in 8 of 50 others, by 0.47 eV on average (23% of those formation energies) and up to 1.0. A state with fewer than two unpaired electrons had our DFT code's light search for lower electronic states, and its standard one lowered none of 180 such states. In 139 defects, VASP's r²SCAN levels on the same structures differed by 0.02 eV on average (0.8% of the first layer's HSE06 gap). In 73 cases drawn at random, a wider search from another seed found a passivated form over 0.1 eV lower in r²SCAN for 21, by up to 3.44 eV (74% of its binding energy). In 69 cases, VASP's r²SCAN binding energy on the same structures differed by 0.03 eV on average (0.5%).", "notes": ["In HSE06's charge +1 the passivant isn't bonded to As248, as it is in the rest. A level between the two sorts moves the passivant, which may have a barrier.", "The lone interstitial: In HSE06's charge +1 it brings the new bond As51–H248.", "With the passivant: At a level outside the gap of In₀.₅Ga₀.₅As, one of the two charges would in time give its carrier to those bands. It stays at the defect here, since this thin cell's gap is wider or its own atoms hold it."], "conventions": "Edges, levels and orbitals count from each functional's own valence edge of In₀.₅Ga₀.₅As, where that layer comes nearest to the bare defect, though a lone interstitial inside that layer counts from the edge at its own place. A built-in field makes that edge vary with depth, which moves any energy that changes the charge. A binding energy is what it takes to remove the passivant, and a reaction energy is negative where passivation gives energy off. An energy at an edge or at mid-gap has the Fermi level there in In₀.₅Ga₀.₅As, and each defect in its lowest held charge. Atoms keep their numbers in the clean stack, added ones follow those, and z runs across the layers. Each near atom is at its periodic image nearest the defect, so a bond may cross the cell's edge. An IAO charge is an atom's charge in our DFT code's intrinsic atomic orbitals.", "band_edges_eV": {"HSE06": {"In₀.₅Ga₀.₅As": {"valence": 0.0, "conduction": 0.52}, "amorphous Al₂O₃": {"valence": -4.06, "conduction": 1.37}}, "HISS": {"In₀.₅Ga₀.₅As": {"valence": 0.0, "conduction": 0.84}, "amorphous Al₂O₃": {"valence": -4.66, "conduction": 1.85}}, "TASK": {"In₀.₅Ga₀.₅As": {"valence": 0.0, "conduction": 0.83}, "amorphous Al₂O₃": {"valence": -3.77, "conduction": 2.35}}, "r²SCAN": {"In₀.₅Ga₀.₅As": {"valence": 0.0, "conduction": 0.19}, "amorphous Al₂O₃": {"valence": -3.41, "conduction": 0.96}}, "G₀W₀ from HSE06, in the bulk crystal, on HSE06's scale, with no like correction to the defect's levels": {"known_error": "G₀W₀'s edges aren't shown to be better than the hybrids'. It has no vertex terms or vibrations, its gap of Si is 1.41 eV, or 26% over the 1.12 measured at room temperature, and a start from r²SCAN made seven crystals' gaps 6 to 15% narrower.", "In₀.₅Ga₀.₅As": {"valence": -0.53, "conduction": 0.14}}}, "binding_energy_eV": {"against a free H atom": {"with both in charge +1": {"HSE06": 2.05, "HISS": 2.08, "r²SCAN": 2.11}, "with both in charge 0": {"HSE06": 1.63, "HISS": 1.67, "r²SCAN": 1.71}, "at the valence edge": {"HSE06": 1.98, "HISS": 1.86, "r²SCAN": 2.11}, "at mid-gap": {"HSE06": 2.02, "HISS": 2.08, "r²SCAN": 2.04}, "at the conduction edge": {"HSE06": 1.76, "HISS": 1.71, "r²SCAN": 1.94}}, "against interstitial H, as found at one place 9.1 Å into the In₀.₅Ga₀.₅As": {"at the valence edge, where HSE06 gives that the charge +1": {"HSE06": 0.32, "r²SCAN": 0.57}, "at mid-gap, where HSE06 gives that the charge +1": {"HSE06": 0.63, "r²SCAN": 0.6}, "at the conduction edge, where HSE06 gives that the charge +1": {"HSE06": 0.63, "r²SCAN": 0.6}}}, "reaction_energy_at_mid-gap_eV": {"exchanging atoms with H₂ molecules": {"HSE06": 0.24, "HISS": 0.18, "r²SCAN": 0.3}}, "effect on the gap of In₀.₅Ga₀.₅As": {"bare, it has a deep level in the gap; with the passivant, it has the charge +1 across the gap, as a fixed charge or an ionised donor": ["HSE06", "r²SCAN"], "bare, it has a deep level in the gap; with the passivant, it has a deep level in the gap": ["HISS", "TASK"]}, "lowest_held_charges_as_the_Fermi_level_rises_through_that_gap": {"bare": {"HSE06": ["+2", "+1", "0"], "HISS": ["+2", "+1", "0"], "TASK": ["+1", "0"], "r²SCAN": ["+1", "0"]}, "passivated": {"HSE06": ["+1"], "HISS": ["+1", "−1"], "TASK": ["+1", "−1"], "r²SCAN": ["+1"]}}, "charge_transition_levels_eV": {"bare": {"+2/+1": {"HSE06": 0.08, "HISS": 0.23, "TASK": -0.03, "r²SCAN": -0.17}, "+1/0": {"HSE06": 0.23, "HISS": 0.46, "TASK": 0.14, "r²SCAN": 0.03}}, "passivated": {"+1/0, which are never the lowest together in HSE06": {"HSE06": 0.66, "HISS": 0.87, "TASK": 0.64, "r²SCAN": 0.42}, "+1/−1": {"HSE06": 0.62, "HISS": 0.83, "TASK": 0.61, "r²SCAN": 0.39}, "0/−1, which are never the lowest together in HSE06": {"HSE06": 0.59, "HISS": 0.8, "TASK": 0.59, "r²SCAN": 0.37}}}, "agreement_of_the_functionals": {"spread_of_the_binding_energy_at_mid-gap": "0.06 eV, or 3% of HSE06's binding energy", "all_give_the_reaction_with_the_elements_one_sign": true}, "bare_at_mid-gap_in_HSE06": [{"charge": "0", "net_spin_moment_mu_B": 0, "atoms": [{"atom": "As248", "bonds_angstrom": {"As84": 2.487, "As67": 2.52, "As66": 2.528}, "bond_angles_degrees": [103.4, 103.5, 109.9], "iao_charge": 0.19}], "new_bonds_angstrom": {"As66–As248": 2.53, "As67–As248": 2.52, "As84–As248": 2.49}, "largest_move_of_a_host_atom_angstrom": {"within 5 Å": 0.41, "beyond": 0.35}, "localised_orbitals": [{"eV": -0.06, "spin": "both", "filling": 1.0, "share_on_the_near_atoms": 0.67, "largest_shares": {"As81": 0.27, "As248": 0.12, "As67": 0.11, "As97": 0.07}}], "included_correction_for_periodic_images_eV": 0.0}], "passivated_in_HSE06": [{"charge": "+1", "net_spin_moment_mu_B": 0, "atoms": [{"atom": "As248", "bonds_angstrom": {"As84": 2.476, "As81": 2.479, "As66": 2.502}, "bond_angles_degrees": [103.8, 105.4, 115.4], "iao_charge": 0.13}, {"atom": "H249", "bonds_angstrom": {"As67": 1.51}, "iao_charge": 0.0}], "new_bonds_angstrom": {"As66–As248": 2.5, "As67–H249": 1.51, "As81–As248": 2.48, "As84–As248": 2.48}, "largest_move_of_a_host_atom_angstrom": {"within 5 Å": 0.78, "beyond": 0.26}, "included_correction_for_periodic_images_eV": 0.03, "near_atoms_angstrom": {"H249": [-1.47, 0.39, -0.23], "As248": [-0.99, -1.15, 1.1], "As84": [0.46, 0.4, 2.38], "As66": [0.61, -2.36, -0.41], "As67": [-2.46, 1.17, -1.06], "In63": [2.1, -0.74, -1.97], "In79": [2.15, 2.05, 0.95], "Ga60": [-0.76, 2.37, -2.32], "As68": [0.64, 3.54, -0.65], "As52": [0.59, 0.7, -3.54], "As71": [3.78, 0.68, -0.58], "Ga58": [-0.79, -3.72, -2.03], "Ga92": [-0.73, 2.23, 3.64], "As81": [-2.11, -2.56, 2.8], "In59": [-3.81, -0.79, -2.13], "In75": [-3.83, 2.22, 0.89], "In77": [2.31, -3.75, 1.06], "In95": [2.02, -0.94, 4.05], "In73": [-3.7, -3.78, 1.03]}}, {"charge": "0", "net_spin_moment_mu_B": 1, "atoms": [{"atom": "As248", "bonds_angstrom": {"H249": 1.536, "As84": 2.487, "As67": 2.508, "As66": 2.625}, "bond_angles_degrees": [83.6, 84.4, 86.9, 115.1, 119.1, 123.4], "iao_charge": 0.26}, {"atom": "H249", "bonds_angstrom": {"As248": 1.536}, "iao_charge": -0.05}, {"atom": "As66", "bonds_angstrom": {"Ga58": 2.48, "In63": 2.619, "As248": 2.625, "In77": 2.641}, "bond_angles_degrees": [91.6, 110.2, 110.4, 111.9, 113.0, 117.0], "iao_charge": -0.14, "iao_charge_in_the_clean_stack": -0.17}], "new_bonds_angstrom": {"As66–As248": 2.62, "As67–As248": 2.51, "As84–As248": 2.49, "As248–H249": 1.54}, "largest_move_of_a_host_atom_angstrom": {"within 5 Å": 0.31, "beyond": 0.16}, "hirshfeld_spins": {"As66": 0.27, "As67": 0.17, "As84": 0.12, "As248": 0.1}, "hyperfine_couplings_MHz": [{"atom": "As248", "isotope": "As-75", "isotropic": 1897.9, "principal_values": [1850.7, 1873.5, 1969.3]}, {"atom": "As66", "isotope": "As-75", "isotropic": 283.6, "principal_values": [184.4, 186.3, 480.0]}, {"atom": "As67", "isotope": "As-75", "isotropic": 161.5, "principal_values": [99.1, 101.1, 284.4]}, {"atom": "As84", "isotope": "As-75", "isotropic": 69.8, "principal_values": [23.5, 25.5, 160.5]}], "localised_orbitals": [{"eV": 0.07, "spin": "up", "filling": 1.0, "share_on_the_near_atoms": 0.71, "largest_shares": {"As66": 0.21, "As67": 0.14, "As248": 0.12, "As84": 0.1}}, {"eV": 0.77, "spin": "down", "filling": 0.0, "share_on_the_near_atoms": 0.68, "largest_shares": {"As66": 0.2, "As67": 0.13, "As248": 0.11, "As84": 0.09}}], "included_correction_for_periodic_images_eV": 0.0}, {"charge": "−1", "net_spin_moment_mu_B": 0, "atoms": [{"atom": "As248", "bonds_angstrom": {"H249": 1.539, "As84": 2.535, "As67": 2.535, "As66": 2.697}, "bond_angles_degrees": [79.7, 82.6, 83.8, 112.9, 117.5, 123.7], "iao_charge": 0.22}, {"atom": "H249", "bonds_angstrom": {"As248": 1.539}, "iao_charge": -0.06}], "new_bonds_angstrom": {"As66–As248": 2.7, "As67–As248": 2.54, "As84–As248": 2.53, "As248–H249": 1.54}, "largest_move_of_a_host_atom_angstrom": {"within 5 Å": 0.38, "beyond": 0.22}, "localised_orbitals": [{"eV": 0.44, "spin": "both", "filling": 1.0, "share_on_the_near_atoms": 0.7, "largest_shares": {"As66": 0.22, "As67": 0.13, "As248": 0.1, "As84": 0.09}}], "included_correction_for_periodic_images_eV": 0.03}], "hydrogen's_vibrations_in_r²SCAN": {"charge": "+1", "stretches_with_only_that_bond's_atoms_moving_per_cm": [{"bond": "As67–H249", "length_angstrom": 1.515, "with_H": {"harmonic": 2059, "anharmonic_fundamental": 1947}, "with_D": {"harmonic": 1466, "anharmonic_fundamental": 1408}}], "harmonic_modes_of_its_H_with_all_other_atoms_held_per_cm": [466, 497, 2049], "their_zero_point_energy_eV": {"H": 0.187, "D": 0.132}}, "higher_forms_with_the_passivant": {"charge +1": {"r²SCAN": [{"eV_higher": 0.07, "net_spin_moment_mu_B": 0, "new_bonds_angstrom": {"As66–H249": 1.53, "As67–As248": 2.5, "As81–As248": 2.52, "As84–As248": 2.42}}, {"eV_higher": 0.24, "net_spin_moment_mu_B": 0, "new_bonds_angstrom": {"As66–As248": 2.54, "As67–H249": 1.5, "As81–As248": 2.5, "As84–As248": 2.44}}, {"eV_higher": 0.38, "net_spin_moment_mu_B": 0, "new_bonds_angstrom": {"As66–As248": 2.5, "As67–As248": 2.46, "As84–As248": 2.45, "As248–H249": 1.53}}, {"eV_higher": 0.8, "net_spin_moment_mu_B": 0, "new_bonds_angstrom": {"In63–H249": 2.13, "As66–As248": 2.55, "As66–H249": 1.54, "As67–As248": 2.63, "As81–As248": 2.7, "As84–As248": 2.49}, "broken_bonds_angstrom": {"In63–As66": 3.53}}]}, "charge 0": {"r²SCAN": [{"eV_higher": 0.09, "net_spin_moment_mu_B": 1, "new_bonds_angstrom": {"As66–As248": 2.6, "As67–As248": 2.48, "As84–As248": 2.49, "As248–H249": 1.54}}, {"eV_higher": 0.14, "net_spin_moment_mu_B": 1, "new_bonds_angstrom": {"As66–H249": 1.53, "As67–As248": 2.54, "As81–As248": 2.65, "As84–As248": 2.43}}, {"eV_higher": 0.28, "net_spin_moment_mu_B": 1, "new_bonds_angstrom": {"As67–H249": 1.51, "As81–As248": 2.43, "As84–As248": 2.47}}, {"eV_higher": 0.34, "net_spin_moment_mu_B": 1, "new_bonds_angstrom": {"As66–As248": 2.48, "As67–As248": 2.53, "As81–As248": 2.78, "As84–H249": 1.54}}, {"eV_higher": 1.0, "net_spin_moment_mu_B": 1, "new_bonds_angstrom": {"Ga60–H249": 1.63, "As66–As248": 2.67, "As67–As248": 2.54, "As81–As248": 2.62, "As84–As248": 2.48}, "broken_bonds_angstrom": {"As51–Ga60": 3.2}}, {"eV_higher": 1.07, "net_spin_moment_mu_B": 1, "new_bonds_angstrom": {"In63–H249": 2.1, "As66–H249": 1.54, "As67–As248": 2.52, "As81–As248": 2.75, "As84–As248": 2.46}, "broken_bonds_angstrom": {"In63–As66": 3.45}}, {"eV_higher": 1.17, "net_spin_moment_mu_B": 1, "new_bonds_angstrom": {"In63–H249": 2.09, "As66–As248": 2.56, "As67–As248": 2.6, "In79–H249": 1.99, "As81–As248": 2.67, "As84–As248": 2.47}}]}, "charge −1": {"r²SCAN": [{"eV_higher": 0.04, "net_spin_moment_mu_B": 0, "new_bonds_angstrom": {"As67–As248": 2.52, "As81–As248": 2.76, "As84–As248": 2.45, "As248–H249": 1.57}}, {"eV_higher": 0.09, "net_spin_moment_mu_B": 0, "new_bonds_angstrom": {"As66–As248": 2.68, "As67–As248": 2.5, "As84–As248": 2.53, "As248–H249": 1.52}}, {"eV_higher": 0.3, "net_spin_moment_mu_B": 0, "new_bonds_angstrom": {"As66–As248": 2.75, "As81–As248": 2.53, "As84–As248": 2.5, "As248–H249": 1.54}}, {"eV_higher": 0.53, "net_spin_moment_mu_B": 0, "new_bonds_angstrom": {"As67–H249": 1.51, "As81–As248": 2.48, "As84–As248": 2.49, "In91–As248": 2.83}}, {"eV_higher": 1.0, "net_spin_moment_mu_B": 0, "new_bonds_angstrom": {"Ga60–H249": 1.63, "As66–As248": 2.59, "As67–As248": 2.54, "As84–As248": 2.51}, "broken_bonds_angstrom": {"As51–Ga60": 3.12}}, {"eV_higher": 1.04, "net_spin_moment_mu_B": 0, "new_bonds_angstrom": {"In63–H249": 2.03, "As66–As248": 2.55, "As67–As248": 2.58, "In79–H249": 1.94, "As84–As248": 2.5}}]}}, "run_times": ["r²SCAN relaxation in our DFT code, 24 runs (247 to 248 atoms): 112 to 708 s each on 16 vCPUs (AMD EPYC).", "search of the defect's forms with the learned potential PET-MAD, 6 runs (247 to 248 atoms): 145 to 536 s each on 16 vCPUs (AMD EPYC, Intel Xeon).", "r²SCAN single point with a search for lower states in our DFT code, 4 runs (247 to 248 atoms): 107 to 153 s each on 32 vCPUs (AMD EPYC).", "r²SCAN rough single points on the proposed forms in our DFT code, 19 runs (247 to 248 atoms): 132 to 643 s each on 16 vCPUs (AMD EPYC, AMD EPYC 9755, Intel Xeon, Intel Xeon 6975P-C, Intel Xeon Platinum 8488C).", "r²SCAN relaxation in our DFT code, 63 runs (247 to 248 atoms): 14 to 49 s each on one H100.", "relaxations with a learned potential, and not DFT, 18 runs (247 to 248 atoms): 3 to 10 s each on one shared H100.", "r²SCAN single point with a search for lower states in our DFT code, 6 runs (247 to 248 atoms): 16 to 24 s each on one H100.", "HSE06 relaxation in our DFT code, 5 runs (247 to 248 atoms): 231 to 503 s each on 32 vCPUs (AMD EPYC).", "HSE06 single point with a search for lower states in our DFT code, 4 runs (247 to 248 atoms): 51 to 55 s each on one H200.", "HSE06 relaxation in our DFT code, 6 runs (247 to 248 atoms): 20 to 39 s each on one H100.", "HSE06 single point with a search for lower states in our DFT code, 6 runs (247 to 248 atoms): 53 to 68 s each on one H100.", "HISS single point with a search for lower states in our DFT code, 6 runs (247 to 248 atoms): 70 to 89 s each on one H100.", "HISS single point with a search for lower states in our DFT code (247 atoms): 81 s on one H200.", "TASK single point with a search for lower states in our DFT code, 6 runs (247 to 248 atoms): 15 to 21 s each on one H100.", "TASK single point with a search for lower states in our DFT code (247 atoms): 102 s on 32 vCPUs (AMD EPYC).", "r²SCAN displacements of hydrogen in our DFT code (248 atoms): 698 s on 16 vCPUs (AMD EPYC)."]}